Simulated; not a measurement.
{"formula": "Sr3Ag2Sn2", "space_group": "Pbcm", "property": "orbital make-up of the electronic states", "method": {"name": "r²SCAN, with Löwdin's projections of the states", "program": "our DFT code", "known_error": "In our tests on 61 crystals, our DFT code and VASP agreed within 0.05 eV on a centre and 1 point on a share nine times in ten, but another choice of orbitals often changes a share by 10 to 60% of itself, and typically moves a centre by 0.1 eV, or by 0.3 for an early metal's d and 0.7 for a metal's p."}, "notes": ["Our DFT code projects the states on free atoms' orbitals, made orthogonal by Löwdin's method, and our own script averages over energy, so counts and shares are approximate.", "A shell's centre is the mean energy of the middle 80% of its filled states, over all its element's atoms, and its marks are the means around their 10% and 90% points. Its count includes its share of the bonds, so a formally empty shell has one too.", "Energies are from the Fermi level, and states are counted down to −12 eV, or −17 for Sn 5s and Sn 5p. A shell may have gaps between its marks, so its centre is a mean and needn't be a level. Weight in a distant band can pull a mark far out, and the centre too.", "Densities of states are of both spins, and are converged to about 5%, except beside narrow peaks and in dips. Those at the Fermi level are averaged over about 0.1 eV, so beside a steep edge they take in its tail.", "The rest of the states lies in shells that aren't named, such as most elements' outer s, or in no orbital, as between the atoms. Most metals' empty p shells aren't projected on, so their neighbours' counts and shares take in part of that weight.", "The empty d shell of Sr is projected on for the shares, and not for the counts.", "The d shell of Sr is wide enough to take in part of the neighbours' states, so its weight at the Fermi level can be too high.", "These states are calculated without spin–orbit coupling, which would split Sn 5p."], "caution": "The crystal's structure or ground state is in some doubt; see the notes after the results.", "values": {"filled_shells": {"Ag 4d": {"electrons_per_atom": 9.9, "centre_eV": -5.18, "lower_mark_eV": -5.6, "upper_mark_eV": -4.8}, "Sn 5s": {"electrons_per_atom": 1.7, "centre_eV": -7.29, "lower_mark_eV": -8.1, "upper_mark_eV": -3.5}, "Sn 5p": {"electrons_per_atom": 4.1, "centre_eV": -1.76, "lower_mark_eV": -4.1, "upper_mark_eV": -0.6}}, "states_at_the_fermi_level_per_eV_per_atom": 0.047, "mean_states_per_eV_per_atom_in_ranges_from_the_fermi_level": {"−1.5 to 0 eV": 0.51, "−0.3 to 0 eV": 0.14, "0 to 0.3 eV": 0.23, "0 to 1.5 eV": 0.58}, "shares_at_the_fermi_level_percent": {"Sr 4d": 44, "Sn 5p": 29, "Ag 4d": 4, "Sn 5s": 1, "the rest": 22}, "states_at_the_fermi_level_per_eV_per_atom_of_its_element": {"Sr 4d": 0.049, "Ag 4d": 0.006, "Sn 5s": 0.002, "Sn 5p": 0.047}}, "structure": {"cell": {"a": 6.177, "b": 9.069, "c": 14.947}, "sites": [["Sr", "4d", 0.1554, 0.2472, 0.25], ["Sr", "8e", 0.3647, 0.6085, 0.1041], ["Ag", "8e", 0.1133, 0.5394, 0.5884], ["Sn", "4c", 0.1687, 0.25, 0], ["Sn", "4d", 0.3378, 0.897, 0.25]], "relaxed_in": "r²SCAN", "starting_structure": "a calculated one from the Alexandria database"}, "ground_state": {"method": "r²SCAN", "program": "our DFT code", "energy_above_hull_meV_per_atom": 6, "magnetic_order": "none"}, "notes_on_the_results": {"notes": ["Within 1.5 eV of the Fermi level the density of states, per eV and atom and averaged over about 0.1 eV, is highest (0.85) at +1.00 eV. Within 1.5 eV of the Fermi level it is lowest (0.046) at −0.05 eV.", "The remaining notes are on the crystal's structure and ground state.", "The ground state's bands, in r²SCAN, touch or overlap only slightly, and that functional can close a real gap."]}, "run_times": {"this_property": ["Our DFT code, r²SCAN single point with density of states, 2 runs (28 atoms, 72 k-points, 440-point k-mesh for the density of states): 2.5 to 2.8 min each on 16 vCPUs (Intel Xeon).", "Of these, the runs added for the analysis of the shells (methods run: r²SCAN) used 41 vCPU-minutes.", "Of these, the runs added for the analysis of the Fermi level (methods run: r²SCAN) used 45 vCPU-minutes.", "A calculation may also rest on runs that weren't added for it."]}}